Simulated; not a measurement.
{"material": "Rh on AlGaAs₂(001)", "family": "semiconductors under one contact", "design": {"semiconductor": "AlGaAs2", "face": "(001)", "contact": "Rh"}, "name": "Rh on AlGaAs₂(001)", "semiconductor": "AlGaAs2", "semiconductor_face": "(001)", "contact": "Rh", "contact_structure": "fcc", "contact_space_group": "Fm-3m", "spin": "none, so any magnetic order is left out", "terminating_element": null, "segregated_element": null, "method": "Periodic cells of alternating semiconductor and contact, each with two interfaces and its own orientation of the contact, which takes the strain. The learned potential PET-MAD chose each cell's endings and arrangement. Our DFT code then relaxed all but the semiconductor's middle in r²SCAN (PAW, 480 eV). A barrier joins r²SCAN's Fermi level to the bulk's HSE06 band edges through the electrostatic potential in that middle, with spin–orbit coupling in the valence edge. It and the interface energy are means of the cell's two interfaces. The interface energy is against the bulk semiconductor and the strained contact, whose strain energy is the learned potential's, at the chemical potentials given, which are in the middle of any range that is left free, and against the pure element for any added atoms. That with no reservoir has each cell at the potentials that favour it least, of those that the two crystals allow with the difference between the two mixed elements held as given. A relaxation has settled once its forces are under 0.12 eV/Å and the next step promises under 0.03 eV, or once they are under 0.35 eV/Å and two steps have gained under 0.03 eV.", "check_against_measurements": {"summary": "The calculated electron barriers were compared with 84 published values, for cleanly laid metals and a few silicides on 16 semiconductors, and their difference between two semiconductors under one contact was 0.42 eV off (root mean square), or 0.38 eV without two partly finished cases. Diamond, SiC, GaN and ZnO were then set aside, as their barriers had been 0.6 to 1.2 eV off in separate checks of changing the contact, and on the other eleven it was 0.30 eV off, against 0.58 eV for predicting none, with barriers that were 0.16 eV too low on average, and nearly 0.4 eV on ZnS, ZnTe and CdTe. The difference between two contacts on one III–V crystal was worse than predicting none, and so was that between two nitrides or other such compounds on Si or Ge. On Ge, counting a later comparison, six of the seven contacts that were calculated under 0.35 eV measure 0.49 to 0.60. The ordered alloys, InAs, GaSb, AlSb, AlP, BP, BAs, BeTe, CdSe, the polar faces of CdS, compound contacts on any of these but Si and Ge, hole barriers, interface energies and the effect of changing the face are unchecked.", "properties": {"electron barrier": {"bar": "missed, with an error in a change of 0.42 eV, against a bar of 0.40 and 1.50 for predicting no change, once two partly finished cases are counted", "least_change_taken_as_resolved": "0.45 eV"}}, "failed": {"a barrier's change between two contacts on one III–V crystal": "an error in a change of 0.22 eV, against a bar of 0.40 and 0.17 for predicting no change", "a barrier's change between two nitrides or other such compounds on Si or Ge": "an error in a change of 0.36 eV, against a bar of 0.40 and 0.26 for predicting no change"}}, "notes": ["arsenic's chemical potential is against its layers as r²SCAN relaxed them, which lie much further apart than in grey arsenic", "every interface is clean and at 0 K; the search lets the outer 3 to 4 Å of each crystal mix, which for a reactive metal can take up most or all of the contact, as that may be only 11 Å thick", "the search is short and can miss the lowest arrangement, and the barriers have no image lowering or band bending", "the k-mesh is shifted to leave out the zone's centre, so states at a band's very edge aren't sampled; a negative barrier means that the Fermi level lies in the band, and its size is rough", "VASP supplied the band edges' small steps from the k-mesh to the true extrema, and the spin–orbit shift", "the two mixed elements' chemical potentials differ as the energies of formation of AlAs and GaAs do, or as nearly as the contact allows", "AlGaAs₂ is an ordered crystal, which stands for the alloy with equal parts", "a parent compound's calculated gap is 0.2 to 0.4 eV too narrow, so this crystal's is probably narrower than the real alloy's"], "caution": "Some of these results are doubtful; see the notes after them.", "electron_barrier_eV": 1.09, "hole_barrier_eV": 0.65, "hse06_band_gap_eV": 1.74, "interface_energy_J_per_m2": -0.13, "interface_energy_with_no_reservoir_J_per_m2": -0.13, "values_are": "means over the cells", "cells_without_a_result": 0, "barrier_standard_error_eV": 0.1, "barrier_standard_error_is": "from the 0.14 eV by which such a contact's cells usually scatter", "chemical_potentials_against_the_elements_eV": {"Al": -0.79, "Ga": -0.45, "As": -0.45, "Rh": 0.0}, "cells": [{"contact_face": "(100)", "contact_strains_percent": [-0.4, -0.4], "area_angstrom2": 64.5, "formula": "Al20As36Ga16Rh61", "electron_barrier_eV": 1.13, "hole_barrier_eV": 0.61, "interface_energy_J_per_m2": -0.0, "rough_electron_barriers_at_the_semiconductors_upper_and_lower_faces_from_the_field_in_its_middle_eV": [1.24, 1.02], "depth_of_the_deepest_atom_whose_bonding_differs_from_the_bulks_angstrom": 4.1, "k_mesh": [4, 4, 1], "largest_force_eV_per_angstrom": 0.093, "relaxation_settled": true, "thickest_mixed_layer_angstrom": 3.0, "contact_atoms": 61, "contact_atoms_over_3.6_angstrom_from_the_semiconductors": 25, "structure_from_the_learned_potential": {"lattice_angstrom": [[8.029, 0.0, 0.0], [0.0, 8.029, 0.0], [0.364, -1.961, 37.065]], "species": ["Rh", "Rh", "Rh", "Rh", "Rh", "Rh", "Rh", "Rh", "Rh", "As", "Rh", "Rh", "Rh", "As", "As", "Rh", "Rh", "Rh", "As", "Rh", "Al", "Al", "Al", "Rh", "Rh", "Al", "As", "As", "As", "As", "Ga", "Ga", "Ga", "Ga", "As", "As", "As", "As", "Al", "Al", "Al", "Al", "As", "As", "As", "As", "Ga", "Ga", "Ga", "Ga", "As", "As", "As", "As", "Al", "Al", "Al", "Al", "As", "As", "As", "As", "Ga", "Ga", "Ga", "Ga", "As", "As", "As", "As", "Al", "Al", "Al", "Al", "As", "As", "As", "As", "Ga", "Ga", "Ga", "Ga", "Rh", "As", "Rh", "As", "As", "Rh", "Rh", "Rh", "Rh", "Rh", "Al", "Al", "Al", "As", "Al", "Rh", "Rh", "Rh", "Rh", "Rh", "Rh", "Rh", "Rh", "Rh", "Rh", "Rh", "Rh", "Rh", "Rh", "Rh", "Rh", "Rh", "Rh", "Rh", "Rh", "Rh", "Rh", "Rh", "Rh", "Rh", "Rh", "Rh", "Rh", "Rh", "Rh", "Rh", "Rh", "Rh", "Rh", "Rh", "Rh"], "cartesian_positions_angstrom": [[1.524, 1.994, -14.525], [1.556, 7.329, -14.465], [6.83, 1.973, -14.448], [6.872, 7.282, -14.445], [4.236, 7.337, -14.424], [6.851, 4.615, -14.415], [4.185, 1.971, -14.344], [4.126, 4.615, -14.295], [1.474, 4.678, -14.284], [0.242, 0.691, -12.947], [5.585, 5.913, -12.511], [2.889, 6.559, -12.343], [2.466, 3.025, -12.287], [0.112, 4.068, -12.271], [3.702, 0.862, -12.224], [5.837, 3.175, -12.232], [6.033, 0.403, -11.952], [0.153, 6.435, -11.964], [4.028, 4.538, -11.388], [0.216, 1.929, -10.935], [1.595, 7.908, -10.519], [6.208, 6.556, -10.202], [5.846, 1.93, -10.022], [4.058, 7.967, -9.951], [2.164, 5.466, -10.004], [1.98, 3.016, -9.713], [0.12, 6.012, -8.669], [4.084, 5.891, -8.576], [3.897, 2.092, -8.496], [7.846, 2.021, -8.462], [8.036, 4.076, -7.138], [3.968, 7.999, -7.158], [0.023, 7.985, -7.124], [4.085, 4.033, -6.951], [6.006, -0.015, -5.722], [6.1, 4.022, -5.623], [2.006, -0.006, -5.679], [1.999, 4.024, -5.668], [6.022, 6.022, -4.256], [6.022, 2.007, -4.256], [2.007, 6.022, -4.256], [2.007, 2.007, -4.256], [0.0, 6.022, -2.844], [0.0, 2.007, -2.844], [4.015, 6.022, -2.844], [4.015, 2.007, -2.844], [0.0, 0.0, -1.422], [0.0, 4.015, -1.422], [4.015, 0.0, -1.422], [4.015, 4.015, -1.422], [6.022, 0.0, 0.0], [6.022, 4.015, 0.0], [2.007, 0.0, 0.0], [2.007, 4.015, 0.0], [6.022, 6.022, 1.411], [6.022, 2.007, 1.411], [2.007, 6.022, 1.411], [2.007, 2.007, 1.411], [0.0, 6.022, 2.822], [0.0, 2.007, 2.822], [4.015, 6.022, 2.822], [4.015, 2.007, 2.822], [0.0, 0.0, 4.245], [0.0, 4.015, 4.245], [4.015, 0.0, 4.245], [4.015, 4.015, 4.245], [6.026, -0.007, 5.659], [6.024, 4.001, 5.661], [2.005, 0.005, 5.71], [2.002, 4.009, 5.644], [6.031, 6.018, 7.061], [6.024, 1.987, 7.082], [1.964, 5.977, 7.093], [2.004, 2.056, 7.126], [4.011, 5.877, 8.432], [7.998, 5.945, 8.504], [4.05, 2.228, 8.522], [8.01, 2.015, 8.518], [3.48, 0.017, 9.468], [0.162, 7.987, 9.894], [7.79, 3.984, 10.086], [5.172, 3.877, 10.515], [4.232, 6.056, 10.942], [5.927, 7.838, 11.026], [4.337, 1.702, 11.215], [1.866, 5.467, 11.288], [1.84, 2.475, 11.352], [2.058, 7.915, 11.523], [0.218, 4.258, 12.686], [3.289, 3.986, 12.817], [5.996, 6.58, 13.078], [0.508, 1.483, 13.098], [0.446, 6.849, 13.198], [5.948, 1.244, 13.231], [3.376, 6.607, 13.328], [5.835, 4.142, 13.338], [3.191, 1.394, 13.393], [1.858, 5.33, 14.953], [1.881, 8.01, 14.947], [7.25, 2.739, 14.978], [4.595, 2.684, 14.988], [4.582, -0.004, 15.021], [1.86, 2.743, 15.032], [7.235, 0.02, 15.08], [4.563, 5.334, 15.101], [7.263, 5.383, 15.122], [3.178, 6.708, 16.915], [3.202, 4.024, 16.921], [3.222, 1.357, 16.893], [0.565, 6.703, 16.971], [0.545, 4.028, 16.982], [0.562, 1.364, 16.912], [5.897, 6.702, 16.966], [5.918, 4.026, 16.989], [5.912, 1.389, 16.934], [1.902, 5.356, 18.85], [1.901, 2.682, 18.891], [1.883, 0.024, 18.832], [7.229, 5.372, 18.858], [7.256, 2.691, 18.859], [7.233, 0.04, 18.845], [4.555, 5.394, 18.877], [4.552, 2.705, 18.802], [4.543, 0.037, 18.837], [0.55, 4.014, 20.775], [0.526, 1.362, 20.767], [0.544, 6.702, 20.718], [5.873, 4.012, 20.746], [5.857, 1.388, 20.749], [5.896, 6.723, 20.764], [3.253, 4.0, 20.78], [3.238, 1.391, 20.782], [3.238, 6.71, 20.752]]}, "structure_relaxed_in_r2scan": {"lattice_angstrom": [[8.029, 0.0, 0.0], [0.0, 8.029, 0.0], [0.363, -1.963, 37.098]], "species": ["Rh", "Rh", "Rh", "Rh", "Rh", "Rh", "Rh", "Rh", "Rh", "As", "Rh", "Rh", "Rh", "As", "As", "Rh", "Rh", "Rh", "As", "Rh", "Al", "Al", "Al", "Rh", "Rh", "Al", "As", "As", "As", "As", "Ga", "Ga", "Ga", "Ga", "As", "As", "As", "As", "Al", "Al", "Al", "Al", "As", "As", "As", "As", "Ga", "Ga", "Ga", "Ga", "As", "As", "As", "As", "Al", "Al", "Al", "Al", "As", "As", "As", "As", "Ga", "Ga", "Ga", "Ga", "As", "As", "As", "As", "Al", "Al", "Al", "Al", "As", "As", "As", "As", "Ga", "Ga", "Ga", "Ga", "Rh", "As", "Rh", "As", "As", "Rh", "Rh", "Rh", "Rh", "Rh", "Al", "Al", "Al", "As", "Al", "Rh", "Rh", "Rh", "Rh", "Rh", "Rh", "Rh", "Rh", "Rh", "Rh", "Rh", "Rh", "Rh", "Rh", "Rh", "Rh", "Rh", "Rh", "Rh", "Rh", "Rh", "Rh", "Rh", "Rh", "Rh", "Rh", "Rh", "Rh", "Rh", "Rh", "Rh", "Rh", "Rh", "Rh", "Rh", "Rh"], "cartesian_positions_angstrom": [[1.53, 1.987, -14.489], [1.525, 7.325, -14.457], [6.817, 1.962, -14.424], [6.874, 7.29, -14.431], [4.229, 7.367, -14.422], [6.905, 4.608, -14.384], [4.18, 1.979, -14.37], [4.17, 4.642, -14.314], [1.504, 4.668, -14.357], [0.234, 0.731, -12.945], [5.581, 5.939, -12.512], [2.918, 6.546, -12.364], [2.473, 3.081, -12.284], [0.146, 4.119, -12.257], [3.696, 0.872, -12.242], [5.839, 3.208, -12.25], [6.018, 0.447, -11.947], [0.178, 6.491, -12.006], [4.054, 4.547, -11.355], [0.227, 1.923, -10.92], [1.595, 7.912, -10.524], [6.218, 6.586, -10.198], [5.852, 1.957, -10.012], [4.023, 7.947, -9.984], [2.124, 5.451, -10.06], [1.967, 2.994, -9.655], [0.101, 6.001, -8.661], [4.091, 5.843, -8.625], [3.912, 2.07, -8.492], [7.842, 2.047, -8.439], [8.014, 4.104, -7.112], [3.971, 7.949, -7.184], [0.027, 7.98, -7.135], [4.081, 4.014, -6.961], [6.006, -0.021, -5.733], [6.08, 4.021, -5.614], [2.012, -0.01, -5.69], [1.996, 4.025, -5.674], [6.022, 6.022, -4.256], [6.022, 2.007, -4.256], [2.007, 6.022, -4.256], [2.007, 2.007, -4.256], [0.0, 6.022, -2.844], [0.0, 2.007, -2.844], [4.015, 6.022, -2.844], [4.015, 2.007, -2.844], [0.0, 0.0, -1.422], [0.0, 4.015, -1.422], [4.015, 0.0, -1.422], [4.015, 4.015, -1.422], [6.022, 0.0, 0.0], [6.022, 4.015, 0.0], [2.007, 0.0, 0.0], [2.007, 4.015, 0.0], [6.022, 6.022, 1.411], [6.022, 2.007, 1.411], [2.007, 6.022, 1.411], [2.007, 2.007, 1.411], [0.0, 6.022, 2.822], [0.0, 2.007, 2.822], [4.015, 6.022, 2.822], [4.015, 2.007, 2.822], [0.0, 0.0, 4.245], [0.0, 4.015, 4.245], [4.015, 0.0, 4.245], [4.015, 4.015, 4.245], [6.024, 0.006, 5.651], [6.026, 4.008, 5.662], [2.002, 0.014, 5.708], [1.999, 4.015, 5.642], [6.014, 6.038, 7.059], [6.015, 1.992, 7.093], [1.958, 5.984, 7.095], [1.989, 2.068, 7.133], [4.006, 5.831, 8.435], [7.986, 5.971, 8.502], [4.033, 2.233, 8.524], [8.002, 2.048, 8.546], [3.523, 0.011, 9.444], [0.173, 8.008, 9.902], [7.743, 4.039, 10.117], [5.125, 3.883, 10.541], [4.257, 6.102, 10.942], [5.962, 7.832, 11.037], [4.396, 1.671, 11.216], [1.866, 5.454, 11.287], [1.85, 2.461, 11.369], [2.092, 7.921, 11.529], [0.157, 4.251, 12.683], [3.332, 3.995, 12.768], [5.998, 6.579, 13.083], [0.499, 1.465, 13.087], [0.464, 6.826, 13.188], [5.952, 1.246, 13.24], [3.373, 6.606, 13.311], [5.825, 4.136, 13.374], [3.217, 1.395, 13.366], [1.862, 5.348, 15.001], [1.896, 8.006, 14.942], [7.259, 2.734, 14.988], [4.582, 2.688, 15.016], [4.588, 0.0, 15.014], [1.868, 2.738, 14.978], [7.247, 0.017, 15.06], [4.545, 5.348, 15.086], [7.275, 5.382, 15.105], [3.208, 6.698, 16.926], [3.198, 4.016, 16.938], [3.22, 1.358, 16.898], [0.57, 6.712, 16.962], [0.558, 4.022, 16.974], [0.556, 1.379, 16.909], [5.908, 6.707, 16.956], [5.916, 4.024, 16.977], [5.91, 1.375, 16.945], [1.895, 5.366, 18.866], [1.898, 2.684, 18.881], [1.886, 0.026, 18.831], [7.237, 5.368, 18.866], [7.244, 2.688, 18.876], [7.252, 0.026, 18.847], [4.557, 5.377, 18.878], [4.564, 2.698, 18.842], [4.555, 0.025, 18.834], [0.543, 4.013, 20.784], [0.542, 1.363, 20.782], [0.544, 6.702, 20.764], [5.885, 4.003, 20.797], [5.867, 1.362, 20.789], [5.896, 6.712, 20.772], [3.242, 4.005, 20.8], [3.24, 1.375, 20.783], [3.242, 6.709, 20.775]]}}, {"contact_face": "(110)", "contact_strains_percent": [5.7, -0.4], "area_angstrom2": 64.5, "formula": "Al21As37Ga16Rh59", "electron_barrier_eV": 1.05, "hole_barrier_eV": 0.69, "interface_energy_J_per_m2": -0.25, "rough_electron_barriers_at_the_semiconductors_upper_and_lower_faces_from_the_field_in_its_middle_eV": [1.1, 0.99], "k_mesh": [4, 4, 1], "largest_force_eV_per_angstrom": 0.067, "relaxation_settled": true, "thickest_mixed_layer_angstrom": 3.9, "contact_atoms": 59, "contact_atoms_over_3.6_angstrom_from_the_semiconductors": 24, "structure_from_the_learned_potential": {"lattice_angstrom": [[8.029, 0.0, 0.0], [0.0, 8.029, 0.0], [-3.069, 0.966, 37.615]], "species": ["Rh", "Rh", "Rh", "Rh", "Rh", "Rh", "Rh", "Rh", "Rh", "Rh", "Rh", "Rh", "Al", "Rh", "Rh", "Rh", "Rh", "As", "Rh", "As", "As", "As", "Rh", "Al", "Al", "Al", "Al", "As", "As", "As", "As", "Ga", "Ga", "Ga", "Ga", "As", "As", "As", "As", "Al", "Al", "Al", "Al", "As", "As", "As", "As", "Ga", "Ga", "Ga", "Ga", "As", "As", "As", "As", "Al", "Al", "Al", "Al", "As", "As", "As", "As", "Ga", "Ga", "Ga", "Ga", "As", "As", "As", "As", "Al", "Al", "Al", "Al", "As", "As", "As", "As", "Ga", "Ga", "Ga", "Rh", "Rh", "As", "As", "Rh", "Rh", "As", "Ga", "Rh", "As", "Rh", "Rh", "Al", "Rh", "Al", "Rh", "Rh", "Rh", "Al", "Al", "As", "Rh", "Rh", "Rh", "Rh", "Rh", "Rh", "Rh", "Rh", "Rh", "Rh", "Rh", "Rh", "Rh", "Rh", "Rh", "Rh", "Rh", "Rh", "Rh", "Rh", "Rh", "Rh", "Rh", "Rh", "Rh", "Rh", "Rh", "Rh", "Rh", "Rh"], "cartesian_positions_angstrom": [[1.946, 6.414, -15.262], [1.95, 3.694, -15.168], [1.974, 1.034, -15.13], [6.003, 3.719, -15.065], [5.989, 1.068, -15.063], [5.898, 6.386, -15.005], [3.96, 2.363, -13.958], [0.094, 2.37, -13.866], [3.766, 5.069, -13.876], [0.094, 5.042, -13.814], [7.925, 7.641, -13.787], [3.976, 7.76, -13.637], [1.983, 6.549, -12.799], [5.842, 5.332, -12.379], [6.031, 2.359, -12.292], [2.185, 1.477, -12.305], [1.919, 4.212, -11.731], [7.63, 3.937, -11.687], [5.861, 7.838, -11.674], [4.168, 3.715, -11.857], [0.026, 0.771, -11.734], [3.552, 7.917, -11.187], [0.103, 6.336, -11.178], [2.0, 2.392, -10.012], [2.23, 5.9, -9.99], [5.904, 1.625, -9.944], [5.89, 6.172, -9.956], [7.987, 2.038, -8.598], [3.948, 2.003, -8.502], [0.029, 6.111, -8.593], [4.046, 5.926, -8.385], [0.016, 0.071, -7.133], [8.02, 4.036, -7.184], [3.985, -0.012, -7.072], [4.051, 3.935, -6.999], [6.029, 0.009, -5.689], [6.077, 4.014, -5.654], [1.987, 0.0, -5.661], [1.981, 4.01, -5.686], [6.022, 6.022, -4.256], [6.022, 2.007, -4.256], [2.007, 6.022, -4.256], [2.007, 2.007, -4.256], [0.0, 6.022, -2.844], [0.0, 2.007, -2.844], [4.015, 6.022, -2.844], [4.015, 2.007, -2.844], [0.0, 0.0, -1.422], [0.0, 4.015, -1.422], [4.015, 0.0, -1.422], [4.015, 4.015, -1.422], [6.022, 0.0, 0.0], [6.022, 4.015, 0.0], [2.007, 0.0, 0.0], [2.007, 4.015, 0.0], [6.022, 6.022, 1.411], [6.022, 2.007, 1.411], [2.007, 6.022, 1.411], [2.007, 2.007, 1.411], [0.0, 6.022, 2.822], [0.0, 2.007, 2.822], [4.015, 6.022, 2.822], [4.015, 2.007, 2.822], [0.0, 0.0, 4.245], [0.0, 4.015, 4.245], [4.015, 0.0, 4.245], [4.015, 4.015, 4.245], [6.009, 0.015, 5.697], [6.023, 4.0, 5.661], [2.019, 0.016, 5.67], [2.009, 3.993, 5.669], [2.057, 6.026, 7.039], [6.03, 6.0, 7.076], [2.114, 2.001, 7.122], [5.917, 2.034, 7.137], [0.009, 2.023, 8.394], [0.034, 6.073, 8.454], [4.019, 5.718, 8.447], [4.018, 2.175, 8.717], [4.532, 7.939, 9.409], [7.831, 4.078, 9.802], [7.48, -0.009, 9.845], [0.851, 1.88, 10.861], [3.524, 5.938, 10.853], [2.196, 3.946, 11.179], [2.316, -0.02, 11.293], [3.723, 1.996, 11.453], [5.702, 7.562, 11.53], [4.932, 4.15, 11.702], [6.66, 1.715, 11.962], [7.288, 4.093, 12.178], [7.602, 6.436, 12.458], [1.771, 5.423, 13.059], [1.008, 0.209, 13.259], [1.02, 2.764, 13.335], [4.618, 5.818, 13.452], [4.817, 0.726, 13.472], [6.937, 2.038, 14.467], [6.75, 7.296, 14.495], [2.939, 1.833, 14.525], [6.894, 4.671, 14.691], [2.84, 7.249, 14.724], [3.053, 4.267, 14.738], [0.912, 3.398, 15.804], [0.832, 6.078, 15.784], [4.977, 3.322, 15.813], [0.847, 0.718, 15.907], [4.931, 0.66, 15.953], [4.956, 6.048, 16.014], [6.944, 7.372, 17.172], [2.893, 7.393, 17.251], [6.935, 2.001, 17.218], [2.896, 1.998, 17.219], [6.927, 4.663, 17.246], [2.882, 4.727, 17.155], [4.896, 0.661, 18.566], [0.923, 0.661, 18.533], [4.917, 3.34, 18.489], [0.876, 3.34, 18.5], [4.889, 6.011, 18.576], [0.913, 6.014, 18.478], [2.907, 2.017, 19.856], [6.911, 2.0, 19.857], [2.903, 4.693, 19.874], [6.906, 4.687, 19.866], [2.91, 7.366, 19.928], [6.936, 7.366, 19.77], [0.919, 3.362, 21.103], [4.884, 3.35, 21.137], [0.9, 6.04, 21.128], [4.896, 6.035, 21.197], [0.926, 0.686, 21.226], [4.876, 0.698, 21.194]]}, "structure_relaxed_in_r2scan": {"lattice_angstrom": [[8.029, 0.0, 0.0], [0.0, 8.029, 0.0], [-3.059, 0.975, 37.66]], "species": ["Rh", "Rh", "Rh", "Rh", "Rh", "Rh", "Rh", "Rh", "Rh", "Rh", "Rh", "Rh", "Al", "Rh", "Rh", "Rh", "Rh", "As", "Rh", "As", "As", "As", "Rh", "Al", "Al", "Al", "Al", "As", "As", "As", "As", "Ga", "Ga", "Ga", "Ga", "As", "As", "As", "As", "Al", "Al", "Al", "Al", "As", "As", "As", "As", "Ga", "Ga", "Ga", "Ga", "As", "As", "As", "As", "Al", "Al", "Al", "Al", "As", "As", "As", "As", "Ga", "Ga", "Ga", "Ga", "As", "As", "As", "As", "Al", "Al", "Al", "Al", "As", "As", "As", "As", "Ga", "Ga", "Ga", "Rh", "Rh", "As", "As", "Rh", "Rh", "As", "Ga", "Rh", "As", "Rh", "Rh", "Al", "Rh", "Al", "Rh", "Rh", "Rh", "Al", "Al", "As", "Rh", "Rh", "Rh", "Rh", "Rh", "Rh", "Rh", "Rh", "Rh", "Rh", "Rh", "Rh", "Rh", "Rh", "Rh", "Rh", "Rh", "Rh", "Rh", "Rh", "Rh", "Rh", "Rh", "Rh", "Rh", "Rh", "Rh", "Rh", "Rh", "Rh"], "cartesian_positions_angstrom": [[1.93, 6.381, -15.261], [1.935, 3.67, -15.23], [1.956, 1.01, -15.178], [5.983, 3.706, -15.089], [5.971, 1.062, -15.096], [5.893, 6.365, -15.066], [3.952, 2.343, -13.975], [0.097, 2.346, -13.913], [3.773, 5.049, -13.919], [0.087, 5.011, -13.838], [7.901, 7.601, -13.837], [3.917, 7.741, -13.703], [1.974, 6.502, -12.806], [5.832, 5.32, -12.427], [6.069, 2.389, -12.318], [2.16, 1.536, -12.324], [1.919, 4.214, -11.69], [7.635, 3.979, -11.7], [5.829, 7.83, -11.734], [4.157, 3.681, -11.916], [0.009, 0.77, -11.831], [3.506, 7.93, -11.233], [0.094, 6.355, -11.177], [1.996, 2.357, -10.005], [2.23, 5.934, -9.996], [5.901, 1.63, -9.989], [5.89, 6.172, -9.988], [7.979, 2.015, -8.593], [3.961, 2.01, -8.498], [0.017, 6.11, -8.591], [4.052, 5.94, -8.396], [0.013, 0.058, -7.119], [8.021, 4.028, -7.187], [3.995, -0.002, -7.076], [4.05, 3.947, -7.002], [6.028, 0.007, -5.685], [6.076, 4.017, -5.659], [1.994, -0.001, -5.665], [1.978, 4.011, -5.689], [6.022, 6.022, -4.256], [6.022, 2.007, -4.256], [2.007, 6.022, -4.256], [2.007, 2.007, -4.256], [0.0, 6.022, -2.844], [0.0, 2.007, -2.844], [4.015, 6.022, -2.844], [4.015, 2.007, -2.844], [0.0, 0.0, -1.422], [0.0, 4.015, -1.422], [4.015, 0.0, -1.422], [4.015, 4.015, -1.422], [6.022, 0.0, 0.0], [6.022, 4.015, 0.0], [2.007, 0.0, 0.0], [2.007, 4.015, 0.0], [6.022, 6.022, 1.411], [6.022, 2.007, 1.411], [2.007, 6.022, 1.411], [2.007, 2.007, 1.411], [0.0, 6.022, 2.822], [0.0, 2.007, 2.822], [4.015, 6.022, 2.822], [4.015, 2.007, 2.822], [0.0, 0.0, 4.245], [0.0, 4.015, 4.245], [4.015, 0.0, 4.245], [4.015, 4.015, 4.245], [6.01, 0.01, 5.683], [6.025, 3.994, 5.66], [2.025, 0.002, 5.662], [2.009, 3.995, 5.663], [2.083, 6.018, 7.061], [6.03, 5.998, 7.072], [2.122, 1.988, 7.104], [5.909, 2.017, 7.139], [0.019, 2.027, 8.384], [0.041, 6.101, 8.453], [4.043, 5.609, 8.466], [4.003, 2.125, 8.709], [4.5, 7.884, 9.364], [7.826, 4.079, 9.771], [7.434, 0.012, 9.848], [0.822, 1.857, 10.841], [3.524, 5.989, 10.873], [2.152, 3.995, 11.189], [2.326, -0.016, 11.304], [3.647, 2.042, 11.514], [5.655, 7.652, 11.536], [4.928, 4.174, 11.702], [6.67, 1.775, 11.983], [7.287, 4.135, 12.162], [7.558, 6.493, 12.458], [1.745, 5.497, 13.063], [0.945, 0.297, 13.245], [1.024, 2.843, 13.332], [4.592, 5.831, 13.46], [4.823, 0.856, 13.499], [6.946, 2.077, 14.474], [6.774, 7.307, 14.528], [2.893, 1.88, 14.56], [6.884, 4.675, 14.684], [2.825, 7.316, 14.694], [3.018, 4.337, 14.767], [0.891, 3.356, 15.864], [0.829, 6.05, 15.787], [4.956, 3.318, 15.828], [0.825, 0.683, 15.89], [4.931, 0.652, 15.946], [4.946, 6.057, 16.002], [6.925, 7.341, 17.206], [2.878, 7.386, 17.224], [6.917, 1.998, 17.201], [2.89, 1.996, 17.219], [6.911, 4.663, 17.24], [2.888, 4.716, 17.179], [4.892, 0.673, 18.568], [0.903, 0.655, 18.53], [4.913, 3.329, 18.523], [0.866, 3.327, 18.527], [4.891, 6.011, 18.579], [0.905, 6.002, 18.509], [2.898, 2.005, 19.862], [6.921, 2.0, 19.865], [2.909, 4.689, 19.886], [6.908, 4.687, 19.857], [2.892, 7.349, 19.92], [6.929, 7.37, 19.799], [0.916, 3.35, 21.126], [4.896, 3.328, 21.148], [0.882, 6.016, 21.145], [4.891, 6.022, 21.192], [0.916, 0.667, 21.224], [4.868, 0.67, 21.198]]}}], "notes_on_the_results": {"notes": ["in all of its cells the two crystals have mixed, so the interface isn't abrupt: the barrier there is that of the mixed layer found, and not of the contact's own crystal and face, and the interface energy includes the heat of that reaction, as far as this thin cell and short search let it go", "along (001) this ordered alloy is a stack of pure planes, and the search tried only three of each face's four endings, so which parent compound's layer meets the contact, and a surplus of up to a plane, may come from that limit or from only a slight preference"]}, "run_times": ["structure search with the learned potential PET-MAD, 6 runs (129 to 203 atoms): 420 to 896 s each on 16 vCPUs (AMD EPYC, Intel Xeon).", "r²SCAN relaxation in our DFT code, 2 runs (133 atoms): 263 to 297 s each on 16 vCPUs (AMD EPYC).", "r²SCAN single point in our DFT code (133 atoms): 919 s on 16 vCPUs (AMD EPYC).", "r²SCAN single point in our DFT code (133 atoms): 302 s on 16 vCPUs (AMD EPYC)."]}